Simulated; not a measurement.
{"formula": "Ba2YTi3O8", "space_group": "P4/mmm", "property": "magnetic ground state among collinear orders", "method": {"name": "r²SCAN+U (U = 1.4 eV on Ti)", "program": "dft", "known_error": "On oxides and halides with a U in our tests, it told rightly whether a magnet has a net moment or is an antiferromagnet in 158 of 184, missed measured ordered moments by 0.3 μB on average, and gave an order to 10 of 11 that really have none. Its competing phases and elements may have used any of our builds. Put on one zero, their energies agreed within 0.13 meV per atom in nine of ten, but about one magnetic run in fifty ended in another state."}, "notes": ["The moments are spins alone, and a site's is that within a sphere whose radius is about 0.4 of its atom's shortest bond.", "A label such as Ti1 counts that element's sites, in the structure's order.", "A U can give moments to a compound with one d electron that really has none, as it does the metal SrVO₃, and VO₂, whose ions really pair."], "caution": "Some of these results are doubtful; see the notes after them.", "values": {"magnetic_order": "antiferromagnetic", "kind_of_order_is_decided_in_this_method": false, "net_moment_μB_per_formula_unit": 0.0, "site_moments_μB": {"Ti1": [0.45, -0.45], "Ti2": [0.32, -0.32], "O1": [0.03, -0.03]}, "list_of_orders": [{"order": "the ground state's order (spins opposed in all of the Ti2–Ti2 pairs at 3.43 Å, none of the Ti1–Ti1 pairs at 3.96 Å and none of the Ti1–Ti2 pairs at 4.06 Å)", "energy_meV_per_magnetic_atom": -7.0}, {"order": "parallel spins", "energy_meV_per_magnetic_atom": 0}, {"order": "parallel spins with other moments on Ti", "energy_meV_per_magnetic_atom": 0.8}]}, "structure": {"cell": {"a": 3.964, "c": 11.554}, "sites": [["Ba", "2g", 0, 0, 0.3306], ["Y", "1a", 0, 0, 0], ["Ti", "1d", 0.5, 0.5, 0.5], ["Ti", "2h", 0.5, 0.5, 0.1478], ["O", "2e", 0, 0.5, 0.5], ["O", "2h", 0.5, 0.5, 0.3161], ["O", "4i", 0, 0.5, 0.127]], "relaxed_in": "r²SCAN+U (U = 1.4 eV on Ti)", "starting_structure": "a calculated one from the Materials Project"}, "ground_state": {"method": "r²SCAN+U", "program": "dft", "energy_above_hull_meV_per_atom": 39}, "notes_on_the_results": {"notes": ["By their coarse meshes of k-points, the list's energies can be several meV off.", "The lowest calculated mixture of competing phases rests on the fitted energy of Ti, with which that metal's compounds are usually off by 0.1 eV for each of its atoms, and seldom by over 0.3. Alloys and other metal-rich compounds of Ti are left out in r²SCAN+U, and one of them might lower the mixture.", "The magnetic order is undecided, since the lowest states are too close to rank with confidence. One of them has a net moment of 0.9 μB per formula unit, and the values are for another. Spins are opposed in all of the Ti2–Ti2 pairs at 3.42 Å and in none of the Ti1–Ti1 pairs at 3.96 Å. The spins form (001) layers 3.4 to 4.1 Å apart, three up and three down. The pairs that O bridges at over 140° are Ti–O–Ti at 3.96 Å (166 to 180°) and 4.07 Å (180°), all parallel.", "This is the lowest state found from 14 collinear starts. The list's distances and energies, per Ti, are from rougher runs with fewer k-points, on the structure relaxed from parallel spins. With the two compared states relaxed and with the full k-points, this state lies 1.5 meV per Ti below parallel spins. The list leaves out further states, from +16.0 up.", "The electrons with a U may settle in several states, and this is the lowest that a search found in this cell.", "The crystal comes out as a metal with its U, which suits insulators: a U favours moments, and an order of charges or orbitals that would open a gap can be missed."]}}